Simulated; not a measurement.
{"film": "amorphous Ga–Zn oxide (Ga:Zn = 1:1)", "defect": "an oxygen vacancy", "method": "Plane-wave PAW DFT in VASP 6.6.1, with the potentials In_d, Ga_d_GW, Zn, O and H, at 450 eV, in a periodic amorphous cell of about 72 metal atoms, made self-consistent at the one k-point (¼, ¼, ¼). Each run begins with a rough one in PBEsol, which in a charged cell gives a BRMIX warning, as it starts from neutral atoms. Every run is a single point at a structure that r²SCAN relaxed in our DFT code, in a cell that a learned potential had quenched. A defect's structure is a minimum from a search about one site. It needn't be the lowest there, nor its charge the stable one. The cell has one defect for about 100 O, and a uniform background cancels any charge. Its O are matched to the perfect film's by the least movement, which also names any vacant site, and a distance from the defect is from the nearest of that site and its H. The O K edge is the absorption of X-rays by one O's 1s electron, in the dipole approximation, as the mean of three polarisations. The cell is made self-consistent, without spin, with a whole 1s electron or half of one taken from that O and from the cell, in the meta-GGA r²SCAN or LAK. With that density held, the empty levels are found at four special k-points. A line's energy is its level, plus the cost in total energy of the whole hole in the same functional, plus one constant for each method, which puts crystalline ZnO's highest peak at 537.6 eV, the median of seven published spectra, which span 1.1 eV. Lines are Gaussians, 1 eV wide at half height, and there are no vibrations or excitations of a second electron. Everything is for 528 to 548 eV. The edge is where the cross-section first reaches 0.25 Mb, the mean energy is weighted by it, and a peak is a maximum that stands out by 3% of the highest. An initial-state shift is the depth of r²SCAN's 1s level with no hole, less the mean in the perfect cell. For that, the levels of the half of the atoms that lie furthest from the defect are aligned with the perfect cell's. The O is the hydroxyl's, or at a vacancy the one within 4 Å whose level the vacancy changes most, up or down. It's compared with the O at the same site of the perfect film. A film's spectrum would be the mean over all its O. The initial-state shifts aren't corrected for the charged defect's periodic images or background. In, Ga and Zn count as bonded to O within 2.65, 2.35 and 2.5 Å, and to H within 2.45, 2.2 and 2.25, and H to O within 1.3.", "film's_making": "The film is modelled by 8 cubic, periodic and stoichiometric cells of 162 atoms, with no surface and no hydrogen of their own. A learned potential cooled each from a melt, at 10 K/ps from 1,900 to 700 K, at no pressure. r²SCAN relaxed the cells to zero pressure, though a cube keeps a shear stress of about 1 GPa, and aged them: it put a vacancy (neutral, and +2) or a proton at each O, or a hydride beside each metal atom, relaxed, undid that and relaxed again, and kept any form that was over 0.04 eV lower with no O–O or metal–metal bond. A wider search can still find lower ones. A sputtered or ALD film isn't made so, and its structure may differ.", "known_errors": "At three sites in r²SCAN with a whole hole, a 3×3×3 mesh in place of the four k-points changed the cross-section by 1% on average, and moved the edge and peaks by at most 0.1 eV, though a faint peak can come or go. No larger cell was tried, and no second code has repeated a spectrum.", "lab_check": "Six measured peaks of crystalline β-Ga₂O₃, In₂O₃ and Mg(OH)₂ were compared with our nearest ones. On the scale that we had fixed beforehand, from the highest peaks of ZnO and MgO, r²SCAN's with a whole hole were 1.0 eV off on average, or 30% of the peaks' spacing, which misses our bar of 15%. That matched different peaks of MgO, so after seeing the spectra we set the scale here on ZnO alone. On it the miss is 0.5 eV (15%) with a whole hole in either functional, which is no fresh test. Half a hole does as well on the oxides, but gives no separate first peak in the hydroxide. The heights weren't checked, and we found no measured spectrum of a film like these or of a defect.", "series": "O K edges: oxygen vacancies in amorphous Ga–Zn oxide (Ga:Zn = 1:1)", "cell": {"name": "cell 5, site 148", "atoms_with_no_defect": "Ga36 Zn36 O90", "side_Å": 12.7, "film's_density_g/cm³": 5.17}, "charge": "+2", "metals_about_the_vacant_site_in_the_perfect_film": "Ga2Zn", "atoms_within_4_Å_of_the_defect_or_described_below,_by_their_numbers_in_this_cell,_xyz_in_Å": "the vacant site: 0.00 0.00 0.00; Ga 31: 1.69 -1.78 1.15; O 134: 1.02 -2.52 -0.35; O 160: -1.99 -0.16 -2.09; O 99: 1.24 -0.89 2.70; O 78: 2.76 1.32 -0.60; Ga 4: -1.84 1.32 2.19; O 153: -1.99 -0.44 2.48; O 139: -2.61 1.89 0.60; Ga 1: -2.93 1.11 -1.15; O 92: -2.09 -2.66 0.18; O 151: -0.30 2.06 2.71; Zn 48: -0.56 0.59 -3.35; Ga 11: -0.61 -3.39 -0.55; O 133: 0.30 2.21 -2.71; O 83: 3.29 -1.18 0.52; Ga 12: -2.20 -2.15 1.90; Zn 67: 2.15 2.00 -2.32; Zn 37: 0.93 0.81 3.55; Ga 16: 3.71 -0.20 -1.30; Zn 53: 1.04 3.82 0.12", "about_this_form": ["The film doesn't go back once this defect is undone, so its changes include a lasting rearrangement."], "O": "atom 139", "is": "the most changed O within 4 Å", "neighbours_(and_how_many_O_each_metal_has)": "Ga at 1.85 Å (4 O), Ga at 1.94 Å (4 O), Ga at 2.00 Å (5 O), Zn at 2.13 Å (4 O)", "from_the_defect_Å": 3.28, "in_the_perfect_film": "Ga at 1.92 Å (4 O), Ga at 1.95 Å (4 O), Ga at 1.98 Å (4 O), Zn at 2.22 Å (4 O)", "moved_from_there_Å": 0.27, "initial-state_shift_in_r²SCAN_eV": 0.99, "of_which_the_change_from_the_perfect_film_eV": -0.25, "absorption_in_the_perfect_film": {"cross-section_in_Mb_at_every_0.5_eV_from_528_eV": {"r²SCAN, whole hole": "0.00 0.00 0.00 0.00 0.00 0.00 0.00 0.00 0.00 0.02 0.10 0.33 0.86 1.50 1.71 1.52 1.32 1.08 0.87 0.89 0.94 0.79 0.65 0.55 0.46 0.42 0.41 0.39 0.36 0.33 0.32 0.33 0.32 0.31 0.31 0.29 0.28 0.28 0.28 0.31 0.34", "r²SCAN, half a hole": "0.00 0.00 0.00 0.00 0.00 0.00 0.00 0.00 0.01 0.05 0.13 0.27 0.55 0.98 1.35 1.56 1.61 1.33 1.19 1.33 1.33 1.13 0.92 0.73 0.63 0.61 0.58 0.53 0.47 0.44 0.43 0.41 0.39 0.39 0.36 0.33 0.33 0.33 0.34 0.37 0.37", "LAK, whole hole": "0.00 0.00 0.00 0.00 0.00 0.00 0.00 0.00 0.01 0.03 0.12 0.37 0.89 1.47 1.64 1.50 1.31 1.04 0.84 0.85 0.86 0.73 0.61 0.52 0.44 0.41 0.40 0.38 0.35 0.32 0.32 0.33 0.32 0.31 0.31 0.29 0.27 0.27 0.27 0.30 0.34"}, "peaks_in_eV_(and_Mb)": {"r²SCAN, whole hole": "534.9 (1.72), 537.9 (0.94)", "r²SCAN, half a hole": "535.8 (1.63), 537.7 (1.37)", "LAK, whole hole": "534.9 (1.64)"}, "edge_eV": {"r²SCAN, whole hole": 533.37, "r²SCAN, half a hole": 533.44, "LAK, whole hole": 533.32}, "mean_energy_eV": {"r²SCAN, whole hole": 538.41, "r²SCAN, half a hole": 538.84, "LAK, whole hole": 538.38}}, "absorption_with_the_defect": {"cross-section_in_Mb_at_every_0.5_eV_from_528_eV": {"r²SCAN, whole hole": "0.00 0.00 0.00 0.00 0.00 0.00 0.00 0.00 0.01 0.03 0.12 0.39 0.88 1.40 1.66 1.48 1.01 0.67 0.66 0.73 0.68 0.61 0.64 0.70 0.70 0.62 0.60 0.63 0.61 0.55 0.54 0.51 0.46 0.39 0.32 0.28 0.28 0.30 0.32 0.33 0.32", "r²SCAN, half a hole": "0.00 0.00 0.00 0.00 0.00 0.00 0.00 0.00 0.02 0.06 0.15 0.34 0.61 0.99 1.43 1.65 1.26 0.89 0.90 0.93 0.82 0.76 0.79 0.85 0.81 0.75 0.79 0.82 0.78 0.74 0.72 0.69 0.61 0.49 0.38 0.35 0.36 0.38 0.40 0.38 0.36", "LAK, whole hole": "0.00 0.00 0.00 0.00 0.00 0.00 0.00 0.00 0.02 0.06 0.19 0.52 0.98 1.34 1.52 1.37 0.92 0.62 0.65 0.70 0.63 0.56 0.61 0.67 0.67 0.59 0.58 0.61 0.59 0.55 0.53 0.49 0.45 0.39 0.32 0.29 0.29 0.30 0.32 0.33 0.31"}, "peaks_in_eV_(and_Mb)": {"r²SCAN, whole hole": "535.0 (1.67), 537.5 (0.73), 539.7 (0.71)", "r²SCAN, half a hole": "535.4 (1.65), 537.3 (0.93), 539.6 (0.85), 541.4 (0.82)", "LAK, whole hole": "535.0 (1.52), 537.4 (0.70), 539.7 (0.68)"}, "edge_eV": {"r²SCAN, whole hole": 533.29, "r²SCAN, half a hole": 533.3, "LAK, whole hole": 533.12}, "mean_energy_eV": {"r²SCAN, whole hole": 538.93, "r²SCAN, half a hole": 539.37, "LAK, whole hole": 538.9}}, "change_from_the_perfect_film_eV": {"edge": {"r²SCAN, whole hole": -0.08, "r²SCAN, half a hole": -0.15, "LAK, whole hole": -0.19}, "mean energy": {"r²SCAN, whole hole": 0.52, "r²SCAN, half a hole": 0.52, "LAK, whole hole": 0.53}}, "run_times": ["r²SCAN ground state, with core levels and field gradients, in VASP, 2 runs (161 to 162 atoms): 508 to 818 s each on 16 vCPUs (AMD EPYC, Intel Xeon).", "r²SCAN single point with a core hole, and its absorption at that density, in VASP, 2 runs (161 to 162 atoms): 1,267 to 1,895 s each on 16 vCPUs (AMD EPYC, Intel Xeon).", "r²SCAN single point with half a core hole, and its absorption at that density, in VASP, 2 runs (161 to 162 atoms): 2,116 to 2,322 s each on 16 vCPUs (AMD EPYC).", "LAK single point with a core hole, and its absorption at that density, in VASP, 2 runs (161 to 162 atoms): 2,033 to 2,633 s each on 16 vCPUs (AMD EPYC).", "LAK ground state, with core levels and field gradients, in VASP, 2 runs (161 to 162 atoms): 539 to 585 s each on 16 vCPUs (AMD EPYC, Intel Xeon)."]}